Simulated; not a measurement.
{"formula": "Sn2S3", "space_group": "Pnma", "property": "point defect", "of": {"defect": "Sn vacancy", "site": ["Sn", "4c", 0.0213, 0.25, 0.1682]}, "method": {"name": "r²SCAN+rVV10 supercell at one k-point, searched from several starting structures in PBEsol, corrected for its size, and set against HSE06's band edges", "program": "VASP 6.6.1, with our DFT code for the band edges and the permittivity, and pydefect 0.10.1 for the correction", "known_error": "This sort of defect wasn't checked systematically, but donors' levels deeper than 0.1 eV were 0.4 eV from measured ones on average, and anion vacancies' 0.6 eV; formation energies were 0.5 eV off for Schottky and Frenkel pairs, nearly all in halides, and a like calculation of neutral oxygen vacancies was 0.8 eV off."}, "caution": "Some of these results are doubtful; see the notes after them.", "structure": {"cell": {"a": 8.974, "b": 3.758, "c": 14.084}, "sites": [["Sn", "4c", 0.0213, 0.25, 0.1682], ["Sn", "4c", 0.163, 0.25, 0.5517], ["S", "4c", 0.0199, 0.25, 0.3935], ["S", "4c", 0.1633, 0.25, 0.996], ["S", "4c", 0.2844, 0.25, 0.7122]], "relaxed_in": "r²SCAN+rVV10", "starting_structure": "a measured one from the Crystallography Open Database"}, "values": {"stable_charges": null, "transition_levels": null, "formation_energy_with_fermi_level_at_valence_band_top_eV": null, "formation_energy_with_fermi_level_in_mid_gap_eV": null}, "ground_state": {"method": "r²SCAN+rVV10", "program": "our DFT code", "energy_above_hull_meV_per_atom": 0, "magnetic_order": "none"}, "notes_on_the_results": {"notes": ["Charges from +2 to −2 were calculated, in a supercell of 60 atoms whose images lie 9.7 Å apart. There, at one mean-value k-point, away from Γ, VASP relaxed 38 defect structures with PBEsol, and then, with r²SCAN+rVV10, the best at each charge that the defect held. A relaxation stops, often at its first step in the second functional, once it is predicted to gain under 4 meV more in the first or 8 meV in the second, and that gain is counted. One that runs out of steps may have up to 50 meV left. The size correction (after Kumagai and Oba) uses a static permittivity of 16 to 21 by axis. Each of two sites of Sn had its own search through the charges. The numbers here are for the site Sn1, on which the defect costs least in PBEsol at a charge of 0.", "The band edges are HSE06's, by our DFT code, 1.2 eV apart. Aligned by the mean electrostatic potential, HSE06's valence-band top lies 0.24 eV below r²SCAN+rVV10's, and its conduction-band bottom 0.19 eV above r²SCAN+rVV10's, whose gap is 0.82 eV with the supercell's settings. These values leave out spin–orbit coupling, which hardly changes the ground state's gap. Unless it is said below, a deep level stays put while those edges move, so its depth changes by that edge's shift.", "The defect's levels aren't settled, since at a charge of +2 the whole cell rearranged. Started from the same rearrangement, the perfect supercell gains nothing that matters in PBEsol, so the rearrangement is the defect's own, and reaches too far for this cell.", "The study goes on without counting those runs of the defect, so none of the numbers below is settled. That leaves no calculated state at a charge of +2, though one there may be stable. It may lie far lower, so any formation energy below may be far too high, and any charge beyond those that were calculated is a guess. As the Fermi level rises through the gap, the defect's charge goes from 0 to −1, then −2. (0/−1) isn't settled: at a charge of −1, its hole might trap itself in so polar a crystal, and no distortion that would trap it was calculated. The charge of 0 may not be stable at all, since the state at a charge of −1 may lie lower. (−1/−2) isn't settled: at a charge of −1, its hole might trap itself in so polar a crystal, and no distortion that would trap it was calculated. At a charge of 0 the hole has a wide orbital made of the band's own states, so that hole's energy is counted from the valence-band top, and moves with it from r²SCAN to HSE06.", "At a charge of 0, with two unpaired electrons, its 4 nearest S (at first 2.64 to 3.17 Å away) move by up to 0.2 Å outwards and 0.1 Å inwards. At a charge of −2, its 4 nearest S (at first 2.64 to 3.17 Å away) move by up to 0.2 Å outwards.", "Formation energy, not settled: 1.44 eV with the Fermi level in mid-gap (2.53 eV at the valence-band top and 0.20 eV at the conduction-band bottom), under the conditions of growth that favour the defect most, with a chemical potential, counted from the element at 0 K, of −0.53 eV for Sn, in equilibrium with solid SnS₂ from the Materials Project. Under the conditions that favour it least, it costs 0.02 eV more.", "At a charge of +2 at least one starting structure didn't settle, or rearranged the whole cell, and is left out. The spin isn't settled, since with no unpaired electrons the charge of 0 lies only about 0.02 eV higher than with two.", "The levels on the other site are only for information, and are from r²SCAN+rVV10's energies, counted from HSE06's valence-band top. On Sn2 it costs 1.22 eV more in mid-gap, and has (0/−2) unsettled at 0.49 eV; (−2/−3) at 0.77 eV; (−3/−4) at 0.97 eV. So a lower state on another site may have been missed.", "These further numbers aren't settled. A state at a charge of −1 isn't counted, since a carrier might trap itself more deeply. A state at a charge of +2 isn't counted, since the whole cell rearranged. If they are counted, then by r²SCAN+rVV10's own states, at +2, +1, 0, −1 and −2, (−1/−2) lies 0.18 eV above the valence-band top, and the uncounted state at a charge of +2 misses being stable by 0.48 eV. A carrier in a wide orbital is counted from its band edge there, and moves with it from r²SCAN to HSE06. The energy of so spread a hole depends on the cell. At its one k-point, the perfect crystal's highest filled level lies 0.19 eV below the valence-band top.", "Each charge's spin was chosen at a k-point that splits degenerate levels, and in PBEsol unless another came close there, so a higher one may be the true one. An element's sites are numbered in the order in which the structure lists them.", "The remaining notes are on the crystal's structure and ground state.", "At its size, the gap in r²SCAN+rVV10 is typically 20 to 40% too narrow, by our tests, and can be under half the real one."]}, "run_times": {"this_property": ["Our DFT code, r²SCAN single point, 2 runs (20 atoms): 13 s (20 k-points) and 23 s (84 k-points) on 4 vCPUs (AMD EPYC).", "Our DFT code, r²SCAN single point with band energies, 3 runs (20 atoms, 48 k-points): from 8 s (bands at 18 k-points) to 13 s (bands at 75 k-points) on 16 vCPUs (AMD EPYC), summing to 31 s.", "Our DFT code, r²SCAN single point with band energies, 2 runs (20 atoms): 23 s (48 k-points, bands at 5 k-points) and 55 s (42 k-points, bands at 4 k-points) on 4 vCPUs (AMD EPYC).", "Our DFT code, HSE06 single point with band energies (20 atoms, 32 k-points, bands at 6 k-points): 1.7 min on 32 vCPUs (AMD EPYC).", "Our DFT code, r²SCAN DFPT Γ-point phonons, permittivity and Born charges with their ground state (20 atoms, 48 k-points, further k-points of its own for the field's response): 94 s on 16 vCPUs (AMD EPYC).", "pydefect, finite-size charge corrections, 43 runs: 2 to 3 s each on 4 vCPUs, summing to 90 s.", "Its runs, timed or not, include those on the perfect crystal, and any on an element, but not those behind its hull of competing phases."]}}